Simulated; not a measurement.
{"formula": "MgHgO2", "space_group": "R-3m", "property": "point defect", "of": {"defect": "Mg on Hg's site"}, "method": {"name": "r²SCAN supercell at one k-point, searched from several starting structures in PBEsol, relaxed in VASP, given its energies by single points in our DFT code, corrected for its size, and set against HSE06's band edges", "program": "VASP 6.6.1 for the supercells' structures, with our DFT code for their energies, our DFT code for the band edges and the permittivity, and pydefect 0.10.1 for the correction", "known_error": "This sort of defect wasn't checked systematically, but donors' levels deeper than 0.1 eV were 0.4 eV from measured ones on average, and anion vacancies' 0.6 eV, and localised holes were up to 0.8 eV too deep; formation energies were 0.5 eV off for Schottky and Frenkel pairs, nearly all in halides, and a like calculation of neutral oxygen vacancies was 0.8 eV off. All those tests but the oxygen vacancies' had VASP's energies for the supercells, and not our DFT code's. The cells weren't relaxed again in our DFT code, which would usually change the energies only slightly."}, "notes": ["Charges from +2 to −2 were calculated, in a supercell of 64 atoms whose images lie 9.5 Å apart. There, at one mean-value k-point, away from Γ, VASP relaxed 13 defect structures with PBEsol, and then, with r²SCAN, the best at each charge that the defect held. A relaxation stops, often at its first step in the second functional, once it is predicted to gain under 4 meV more in the first or 8 meV in the second, and that gain is counted. One that runs out of steps may have up to 50 meV left. The size correction (after Kumagai and Oba) uses a static permittivity of 7.3 to 9.9 by axis.", "The remaining notes are on the crystal's structure and ground state.", "The gap in r²SCAN is typically 20 to 30% too narrow, by our tests.", "With spin–orbit coupling a gap in r²SCAN is usually too narrow, so it needn't be nearer the real one than the gap without."], "caution": "Some of these results are doubtful; see the notes after them.", "values": {"host_band_gap_eV": 3.21, "stable_charges": [1, 0], "transition_levels": [{"charges": "+1/0", "above_valence_band_eV": 0.11, "below_conduction_band_eV": 3.1, "kind": "hole localised at the defect"}], "formation_energy_with_fermi_level_at_valence_band_top_eV": {"+1": 2.88, "0": 2.99, "-1": 6.42, "-2": 10.32}, "formation_energy_with_fermi_level_in_mid_gap_eV": 2.99, "growth_for_these_energies": {"chemical_potentials_from_elements_at_0_K_eV": {"Mg": -5.13, "Hg": 0.0}, "in_equilibrium_with": ["elemental Hg", "solid MgO from the Materials Project"]}, "unpaired_electrons": {"+1": 1, "0": 0}}, "structure": {"cell": {"a": 3.199, "c": 18.042}, "sites": [["Mg", "3a", 0, 0, 0], ["Hg", "3b", 0, 0, 0.5], ["O", "6c", 0, 0, 0.3905]], "relaxed_in": "r²SCAN", "starting_structure": "a calculated one, made by putting other elements into a structure from the Materials Project or the Crystallography Open Database and relaxing it with the learned potential PET-OMat"}, "ground_state": {"method": "r²SCAN", "program": "our DFT code", "energy_above_hull_meV_per_atom": 0, "magnetic_order": "none"}, "notes_on_the_results": {"notes": ["Aligned by the mean electrostatic potential, HSE06's valence-band top lies 0.79 eV below r²SCAN's, and its conduction-band bottom 0.02 eV above r²SCAN's, whose gap is 2.40 eV with the supercell's settings. These values leave out spin–orbit coupling, which narrows the ground state's gap by 0.13 eV. Unless it is said below, a deep level stays put while those edges move, so its depth changes by that edge's shift.", "The formation energies and levels are from single points in our DFT code with r²SCAN, at the same k-point, on the structures that VASP relaxed: the perfect cell's and the defect's at charges of +2, 0, −1 and −2, and also as the trapped hole distorts it. The elements' energies are our DFT code's too, as the chemical potentials are. The structures, the spins and the orbitals that decide which states count are VASP's. So are r²SCAN's own gap and band edges above.", "At the level (+1/0) the hole is localised on a single O (one with 4 Mg neighbours). Its energy is taken from the orbital that it empties, in the distorted cell with that orbital filled, since r²SCAN would spread it out, and moves with the valence-band top from r²SCAN to HSE06. No negative state was found to be stable in the gap (though the crossing (0/−1) lies only 0.22 eV inside the conduction band).", "At a charge of 0, it has 2 O at 1.86 Å, where Hg had 2 O at 1.98 Å. At a charge of +1 the defect has the localised hole. 58% of its orbital is on one O, with 18% in all on two more O nearby. The first O's 4 bonds to Mg, of 1.86 to 2.12 Å, lengthen by between 0.02 and 0.27 Å.", "By these energies the crystal can't form from O₂ at 1000 K and 1 bar (−1.10 eV for O), so the growth that needs the least of that gas is taken, whether or not it is the best.", "These further numbers aren't settled. The distortion that traps the hole costs 0.55 eV, so that its light would peak at 2.55 eV.", "The level (+1/0) lies so near the valence-band top that the charge +1 may not be stable. An electron that might trap itself beside it wasn't sought. Only the nearest neighbours are listed, so longer bonds may be left out. HSE06 often makes so wide a gap too narrow, by a few tenths of an eV or, in the widest, by over 2 eV, so levels may lie further from one edge or both than is given, and one just inside the true gap may be missed. The edges' error also passes into the formation energies of charged states, and of those with a shallow or localised carrier."]}, "run_times": {"this_property": ["Our DFT code, r²SCAN single point, 7 runs: from 3 s (4 atoms, 196 k-points) to 51 s (64 atoms, 1 k-point) on 4 vCPUs, summing to 2.8 min.", "Our DFT code, HSE06 single point with band energies (4 atoms, 196 k-points, bands at 3 k-points): 15 s on 16 vCPUs (Intel Xeon).", "Our DFT code, r²SCAN single point with band energies, 2 runs (4 atoms, 432 k-points): 4 s (bands at 4 k-points) and 5 s (bands at 26 k-points) on 4 vCPUs (Intel Xeon).", "Our DFT code, r²SCAN DFPT Γ-point phonons, permittivity and Born charges with their ground state (4 atoms, 338 k-points, further k-points of its own for the field's response): 25 s on 4 vCPUs (Intel Xeon 6975P-C).", "pydefect, finite-size charge corrections, 17 runs: 2 to 6 s each on 4 vCPUs, summing to 53 s.", "Its runs, timed or not, include those on the perfect crystal, and any on an element, but not those behind its hull of competing phases."]}}